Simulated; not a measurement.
{"formula": "K2CaNb2O7", "space_group": "I4/mmm", "property": "effective masses", "method": {"name": "r²SCAN without spin–orbit coupling or phonons, as the bare bands' conductivity masses, averaged over each edge's carriers at 300 K", "program": "The DFT code and BoltzTraP2 26.3.1", "known_error": "We have no test on bands as narrow as its holes', whose masses depend strongly on the functional, and whose real carriers often hop as small polarons, while in our tests the electrons' masses of 12 semiconductors were 8% off HSE06's."}, "notes": ["A carrier's mass is the harmonic mean over directions.", "The distance to the next band is the least at one k-point, among the states within 0.1 eV of the edge.", "Values are capped at 50 mₑ. A heavier mass is only rough, and the interpolation's noise can make it far too light.", "Coordinates of k are in the reciprocal axes of the conventional cell.", "The remaining notes are on the crystal's structure and ground state.", "The gap in r²SCAN is typically 20 to 30% too narrow, by our tests."], "values": {"electron_mass_mₑ": 0.48, "electron_masses_by_direction_mₑ": {"in the ab plane": 0.32, "along c": "over 50"}, "electron_density_of_states_mass_mₑ": 1.2, "effective_density_of_conduction_states_at_300_K_per_cm3": 3.2e+19, "conduction_bottom_at": "Γ", "distance_to_the_next_conduction_band_eV": 0.08, "hole_mass_mₑ": 3.7, "hole_masses_by_direction_mₑ": {"in the ab plane": 2.5, "along c": "over 50"}, "hole_density_of_states_mass_mₑ": 8.6, "effective_density_of_valence_states_at_300_K_per_cm3": 6.4e+20, "valence_top_at": "zone-boundary point k = (0.5, 0.5, 0)", "distance_to_the_next_valence_band_eV": 0.0}, "structure": {"cell": {"a": 3.968, "c": 21.575}, "sites": [["K", "4e", 0, 0, 0.1919], ["Ca", "2a", 0, 0, 0], ["Nb", "4e", 0, 0, 0.4045], ["O", "2b", 0, 0, 0.5], ["O", "4e", 0, 0, 0.3187], ["O", "8g", 0, 0.5, 0.0855]], "relaxed_in": "r²SCAN", "starting_structure": "a calculated one from the Alexandria database"}, "ground_state": {"method": "r²SCAN", "program": "dft", "energy_above_hull_meV_per_atom": 13, "magnetic_order": "none"}, "notes_on_the_results": {"notes": ["Electrons, whose edge lies at Γ: 0.32 mₑ in the ab plane and 20000 along c, with a harmonic mean of 0.48. Their density-of-states mass, with all bands and valleys, is 1.17 mₑ. At the edge's own wavevector, the next band lies 0.09 eV higher. Among the states within 0.1 eV of the edge, that vertical distance falls to about 0.08 eV.", "Holes, whose edge lies at the zone-boundary point k = (0.5, 0.5, 0): 2.50 mₑ in the ab plane and 62 along c, with a harmonic mean of 3.67. Their density-of-states mass, with all bands and valleys, is 8.63 mₑ. At the edge's own wavevector, the next band lies 0.04 eV lower. Among the states within 0.1 eV of the edge, that vertical distance falls to zero."]}, "run_times": {"this_property": ["r²SCAN single point with band energies, 2 runs (12 atoms, 64 k-points): 9 s (bands at 1 k-point) and 15 s (bands at 45 k-points) on 4 vCPUs (Intel Xeon).", "r²SCAN single point with band energies, 5 runs (12 atoms, 64 k-points): from 5 s (bands at 147 k-points) to 37 s (bands at 320 k-points) on 16 vCPUs, summing to 84 s.", "BoltzTraP2, band interpolation and Boltzmann transport (12 atoms, 6 bands, 616 irreducible k-points): 20 s on 4 vCPUs (Intel Xeon).", "Together these used 25 vCPU-minutes."]}}